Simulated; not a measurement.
{"formula": "SrCo2(PO4)2", "space_group": "P-1", "property": "orbital make-up of the electronic states", "method": {"name": "r²SCAN+U (U = 2.3 eV on Co), with Löwdin's projections of the states", "program": "our DFT code", "known_error": "In our tests on eleven compounds of Cr to Ni, VASP's U, which acts on other orbitals than our DFT code's, gave the d states 1 to 9 points more of the valence edge, in one made the lowest empty state another band's, and moved the d states' centre up by up to 0.4 eV and the anion's p down by up to 0.6 in the five where those were compared, while another choice of orbitals often changes a share by 10 to 60% of itself."}, "notes": ["Our DFT code projects the states on free atoms' orbitals, made orthogonal by Löwdin's method, and our own script averages over energy, so counts and shares are approximate.", "A shell's centre is the mean energy of the middle 80% of its filled states, over all its element's atoms, and its marks are the means around their 10% and 90% points. Its count includes its share of the bonds, so a formally empty shell has one too.", "What a shell has below the lowest energy that is counted, as in the 2s bands of N, O and F, is left out, so its count can be short.", "Energies are from the valence-band top, and states are counted down to −12 eV. A shell may have gaps between its marks, so its centre is a mean and needn't be a level. Weight in a distant band can pull a mark far out, and the centre too.", "The U lowers the filled states of the shell that it acts on and raises the empty ones, so these figures depend on its size.", "The shares of the highest filled and the lowest empty state are means over any states that are degenerate with them. Those within 0.3 eV can differ, since a flatter band nearby can outweigh that state.", "The rest of the states lies in shells that aren't named, such as most elements' outer s, or in no orbital, as between the atoms. Most metals' empty p shells aren't projected on, so their neighbours' counts and shares take in part of that weight.", "The empty d shell of Sr is projected on for the shares, and not for the counts.", "The d shell of Sr is wide enough to take in part of the neighbours' states, so its weight in the filled states can be too high.", "The remaining notes are on the crystal's structure and ground state.", "In our tests on oxides, the gap in r²SCAN with a U missed measured ones by 0.5 eV on average, and was about as often too wide as too narrow.", "r²SCAN+U can choose the wrong magnetic order, or give one to a crystal that really has none."], "caution": "The crystal's structure or ground state is in some doubt; see the notes after the results.", "structure": {"cell": {"a": 5.02, "b": 8.661, "c": 9.294, "alpha": 114.27, "beta": 102.92, "gamma": 92.97}, "sites": [["Sr", "2i", 0.225, 0.2336, 0.0531], ["Co", "2i", 0.1592, 0.4174, 0.706], ["Co", "2i", 0.3845, 0.1082, 0.4145], ["P", "2i", 0.106, 0.7805, 0.6894], ["P", "2i", 0.3066, 0.7081, 0.187], ["O", "2i", 0.0088, 0.3347, 0.8414], ["O", "2i", 0.0092, 0.6196, 0.7066], ["O", "2i", 0.0267, 0.9355, 0.8186], ["O", "2i", 0.0695, 0.2313, 0.4783], ["O", "2i", 0.3553, 0.7538, 0.0535], ["O", "2i", 0.4165, 0.7958, 0.6992], ["O", "2i", 0.423, 0.8662, 0.3588], ["O", "2i", 0.4406, 0.5568, 0.2007]], "relaxed_in": "r²SCAN+U (U = 2.3 eV on Co)", "starting_structure": "a calculated one from the Materials Project"}, "values": {"filled_shells": {"Co 3d": {"electrons_per_atom": 7.2, "centre_eV": -2.44, "lower_mark_eV": -5.5, "upper_mark_eV": -0.4}, "P 3p": {"electrons_per_atom": 1.0, "centre_eV": -5.58, "lower_mark_eV": -6.7, "upper_mark_eV": -2.8}, "O 2p": {"electrons_per_atom": 5.1, "centre_eV": -3.41, "lower_mark_eV": -6.8, "upper_mark_eV": -1.0}}, "shares_within_0.3_eV_of_the_valence_band_top_percent": {"Co 3d": 65, "O 2p": 33, "the rest": 1}, "shares_within_0.3_eV_of_the_conduction_band_bottom_percent": {"Co 3d": 89, "O 2p": 6, "P 3p": 1, "the rest": 4}, "shares_of_the_highest_filled_state_percent": {"Co 3d": 64, "O 2p": 34, "the rest": 1}, "shares_of_the_lowest_empty_state_percent": {"Co 3d": 87, "O 2p": 5, "P 3p": 1, "the rest": 7}}, "ground_state": {"method": "r²SCAN+U", "program": "our DFT code", "energy_above_hull_meV_per_atom": 0, "magnetic_order": "ferrimagnetic"}, "notes_on_the_results": {"notes": ["The remaining notes are on the crystal's structure and ground state.", "Its opposed Co moments are equal, as in an antiferromagnet, and it counts as ferrimagnetic only because no symmetry relates their sites.", "The electrons with a U may settle in several states, and this is the lowest that a search found in this cell."]}, "run_times": {"this_property": ["Our DFT code, r²SCAN+U single point with density of states, 2 runs (26 atoms, 60 k-points, 588-point k-mesh for the density of states, spin-polarised): 2.8 to 3.1 min each on 16 vCPUs (AMD EPYC).", "Of these, the runs added for the analysis of the shells (methods run: r²SCAN+U) used 44 vCPU-minutes.", "Of these, the runs added for the analysis of the band edges (methods run: r²SCAN+U) used 50 vCPU-minutes.", "A calculation may also rest on runs that weren't added for it."]}}